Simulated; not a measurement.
{"formula": "Tl3Nd2NpS6", "space_group": "C2/m", "property": "effective masses", "method": {"name": "r²SCAN+rVV10 without spin–orbit coupling or phonons, as the bare bands' conductivity masses, averaged over each edge's carriers at 300 K", "program": "Our DFT code and BoltzTraP2 26.3.1 (and our DFT code for the ground state's spin–orbit coupling)"}, "notes": ["A carrier's mass is the harmonic mean over directions.", "The distance to the next band is the least at one k-point, among the states within 0.1 eV of the edge.", "Real 4f levels, which are left out, can lie within the gap, and then take the place of a band edge.", "The moments are held in their order, which a real crystal may have lost at 300 K. Another order, even of nearly the same energy, can halve or double a heavy mass.", "Values are capped at 50 mₑ. A heavier mass is only rough, and the interpolation's noise can make it far too light.", "In reality an actinide's 5f bands are much changed by spin–orbit coupling and by correlation, which are left out, so the figures for any edge that is made of them are only a rough guide.", "The remaining notes are on the crystal's structure and ground state.", "Nd is calculated as trivalent, with its 4f electrons held in the core, so their moment and levels are left out. Its PAW file is pslibrary's, regenerated with an added f projector that was set by agreement with VASP.", "A partly filled 5f shell has several states in r²SCAN, and a calculation can end in one that is up to 0.1 eV per atom above the lowest, with another gap and another ranking of the magnetic orders.", "The ground state's moments on neptunium are the spins alone, without the orbital moments that spin–orbit coupling brings. The real moments on neptunium, and their order, may be quite different, or they may vanish.", "r²SCAN puts the filled 5f levels of neptunium too high and the empty ones too low, so the real gap may be much wider than r²SCAN's.", "With spin–orbit coupling a gap in r²SCAN+rVV10 is usually too narrow, so it needn't be nearer the real one than the gap without.", "r²SCAN+rVV10 can choose the wrong magnetic order, or give one to a crystal that really has none."], "caution": "Some of these results are doubtful; see the notes after them.", "values": {"electron_mass_mₑ": 1.0, "electron_masses_by_direction_mₑ": {"along a": 0.69, "along b": 0.73, "normal to the ab plane": 6.4}, "electron_density_of_states_mass_mₑ": 3.2, "effective_density_of_conduction_states_at_300_K_per_cm3": 1.4e+20, "distance_to_the_next_conduction_band_of_its_spin_eV": 0.03, "hole_mass_mₑ": 6.5, "hole_masses_by_direction_mₑ": {"along b": 3.4, "at 4° from a": 6.7, "at 4° from the normal to the ab plane": "over 50"}, "hole_density_of_states_mass_mₑ": 5.6, "effective_density_of_valence_states_at_300_K_per_cm3": 3.3e+20, "distance_to_the_next_valence_band_of_its_spin_eV": 0.0}, "structure": {"cell": {"a": 7.163, "b": 12.407, "c": 7.787, "beta": 107.86}, "sites": [["Tl", "2a", 0, 0, 0], ["Tl", "4g", 0, 0.3328, 0], ["Nd", "4h", 0, 0.1666, 0.5], ["Np", "2d", 0, 0.5, 0.5], ["S", "4i", 0.2388, 0, 0.7065], ["S", "8j", 0.2335, 0.335, 0.7055]], "relaxed_in": "r²SCAN+rVV10", "starting_structure": "a calculated one from the Alexandria database"}, "ground_state": {"method": "r²SCAN+rVV10", "program": "Our DFT code, and our DFT code for spin–orbit coupling", "energy_above_hull_meV_per_atom": 0, "magnetic_order_without_4f_moments": "antiferromagnetic"}, "notes_on_the_results": {"notes": ["Holes: 3.36 mₑ along b, 6.72 at 4° from a and 61 at 4° from the normal to the ab plane, with a harmonic mean of 6.48. Their density-of-states mass, with all bands and valleys, is 5.55 mₑ. At the edge's own wavevector, the next band of its spin lies 0.06 eV lower. Among the states within 0.1 eV of the edge, that vertical distance falls to zero.", "The magnetic cell is twice as large as the crystal's primitive cell. That folds the bands, so the next band can be the same one, brought from another wavevector.", "The remaining notes are on the crystal's structure and ground state.", "The earlier builds can't add it with PAW files that hold 4f electrons in the core. The runs started from the ground state's moments, but not from its filling of the f orbitals, and may have ended in another. The two runs' gaps are 1.27 eV with the coupling and 1.46 eV without it, and the gap that is given adds that change to the ground state's own. The run with the coupling was started afresh, and also from the state without it. The starts ended within 0.1 meV per atom of each other, and the first is given. The spins' common axis was held where it started, and another may be lower in energy."], "on_the_method": {"known_error": "We have no test on magnets or on bands as narrow as its holes', whose masses depend strongly on the functional, and whose real carriers often hop as small polarons."}}, "run_times": {"this_property": ["Our DFT code, r²SCAN+rVV10 single point with band energies, 7 runs (24 atoms, 75 k-points, spin-polarised): from 1.7 min (bands at 1 k-point) to 21 min (bands at 260 k-points) on 16 vCPUs, summing to 43 min.", "BoltzTraP2, band interpolation and Boltzmann transport (24 atoms, 24 bands, 729 irreducible k-points): 28 s on 4 vCPUs (AMD EPYC).", "Together these used 12 vCPU-hours."]}}